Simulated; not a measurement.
{"formula": "C16H8Cl2N6NiO4", "space_group": "P-1", "property": "dielectric response", "method": {"name": "r²SCAN+rVV10 finite displacements for the vibrations and the Born charges, by forces and Berry phases, and HSE06 perturbation theory for the electronic permittivity, at 0 K, in its magnetic order", "program": "dft", "known_error": "In our tests of this method on magnetic insulators in which HSE06 gave a value, most of them with a U, the electronic permittivity was typically 5% from the measured one (12 crystals, whose mean errors reached 10%), and the static one typically 7% (15, many measured at room temperature, whose mean errors reached 21%), but no tested crystal was molecular or hydrogen-bonded or was made of layers or chains."}, "notes": ["Perturbation theory here doesn't take r²SCAN with spin, so the electronic permittivity is HSE06's, on the same structure.", "Harmonic stretches of bonds to H lie several per cent above the real ones.", "Any group that turns in the real crystal, and would add to the static permittivity, is held here in one orientation.", "The indices and the reflectance, at normal incidence, hold well below the gap and above the vibrations, and the polarisability is by Clausius and Mossotti's relation. A single permittivity is a mean over directions, and the single index and the reflectance follow from the mean electronic permittivity. The principal indices are listed lowest first, and the birefringence is their spread.", "Tensors have x along a and y in the plane of a and b, and a Born tensor is that of the atom at its site's listed position, with a row for each direction of the field. An element's sites are numbered in the structure's order.", "The listed frequencies are harmonic, at Γ and transverse, with each degenerate set given once. Stability away from Γ wasn't calculated.", "The remaining notes are on the crystal's structure and ground state.", "Without a U, the gap in r²SCAN+rVV10 of a compound with moments on an open d shell can be several times too narrow.", "r²SCAN+rVV10 can choose the wrong magnetic order, or give one to a crystal that really has none."], "caution": "Some of these results are doubtful; see the notes after them.", "structure": {"cell": {"a": 3.531, "b": 6.153, "c": 17.35, "alpha": 90.42, "beta": 98.35, "gamma": 91.9}, "sites": [["Ni", "1a", 0, 0, 0], ["C", "2i", -0.016, 0.0361, 0.8266], ["C", "2i", 0.0622, 0.9474, 0.5765], ["C", "2i", 0.0952, 0.9365, 0.6625], ["C", "2i", 0.093, 0.8543, 0.4471], ["C", "2i", 0.0944, 0.8213, 0.236], ["C", "2i", 0.1607, 0.7937, 0.5246], ["C", "2i", 0.1775, 0.7363, 0.3771], ["C", "2i", 0.212, 0.6306, 0.2045], ["O", "2i", 0.2288, 0.7955, 0.705], ["O", "2i", 0.331, 0.5642, 0.3737], ["N", "2i", 0.0586, 0.8688, 0.3134], ["N", "2i", 0.0784, 0.8669, 0.1082], ["N", "2i", 0.1968, 0.6673, 0.1278], ["H", "2i", 0.0871, 0.874, 0.8277], ["H", "2i", 0.2857, 0.6414, 0.5441], ["H", "2i", 0.2742, 0.5659, 0.0865], ["H", "2i", 0.3054, 0.4796, 0.2307], ["Cl", "2i", 0.5423, 0.2475, 0.0401]], "relaxed_in": "r²SCAN+rVV10", "starting_structure": "a measured one from the Crystallography Open Database"}, "values": {"static_permittivity": 4.31, "electronic_permittivity": 3.38, "ionic_permittivity": 0.93, "refractive_index": 1.84, "principal_refractive_indices": [1.572, 1.849, 2.059], "birefringence": 0.488, "reflectance_below_the_gap": 0.087, "electronic_polarisability_Å3_per_formula_unit": 39.3, "static_permittivity_tensor": [[3.96, -0.4, -0.26], [-0.4, 4.07, 0.16], [-0.26, 0.16, 4.91]], "electronic_permittivity_tensor": [[2.78, -0.45, -0.24], [-0.45, 3.18, 0.1], [-0.24, 0.1, 4.17]], "born_charges_e": [{"site": "Ni", "mean": 1.96, "tensor": [[2.27, 0.04, -0.06], [-0.01, 1.45, 0.03], [0.01, -0.23, 2.17]]}, {"site": "C1", "mean": 0.19, "tensor": [[-0.02, -0.01, -0.06], [0.03, -0.07, -0.12], [-0.06, -0.12, 0.66]]}, {"site": "C2", "mean": -0.27, "tensor": [[-0.13, 0.1, 0.02], [0.03, -0.09, 0.16], [0.13, -0.19, -0.6]]}, {"site": "C3", "mean": 1.53, "tensor": [[1.02, -0.98, 0.03], [-0.83, 2.05, -0.3], [-0.08, 0.07, 1.53]]}, {"site": "C4", "mean": -0.26, "tensor": [[-0.06, 0.13, 0.28], [0.16, -0.22, -0.33], [0.07, 0, -0.49]]}, {"site": "C5", "mean": 0.02, "tensor": [[-0.05, 0.08, -0.17], [0.04, -0.19, 0.2], [-0.08, 0.03, 0.3]]}, {"site": "C6", "mean": 0.09, "tensor": [[0, -0.12, -0.08], [-0.09, 0.13, -0.03], [-0.01, 0.02, 0.14]]}, {"site": "C7", "mean": 1.57, "tensor": [[0.98, -0.82, -0.08], [-0.86, 2.07, -0.18], [0.26, -0.7, 1.66]]}, {"site": "C8", "mean": 0.25, "tensor": [[0.07, -0.1, -0.28], [-0.17, 0.08, 0.5], [-0.34, 0.56, 0.61]]}, {"site": "O1", "mean": -1.04, "tensor": [[-0.73, 0.49, -0.25], [0.35, -1.38, 0.59], [-0.07, 0.24, -1.01]]}, {"site": "O2", "mean": -1.13, "tensor": [[-0.94, 0.63, 0.02], [0.63, -1.73, 0], [-0.21, 0.4, -0.7]]}, {"site": "N1", "mean": -1.05, "tensor": [[-0.55, 0.7, 0.08], [0.69, -1.43, 0.22], [-0.09, 0.28, -1.16]]}, {"site": "N2", "mean": -0.55, "tensor": [[-0.27, -0.03, 0.12], [-0.02, -0.17, 0.06], [0.17, -0.03, -1.19]]}, {"site": "N3", "mean": -0.65, "tensor": [[-0.34, 0.13, 0.4], [0.11, -0.31, -0.65], [0.36, -0.49, -1.31]]}, {"site": "H1", "mean": 0.26, "tensor": [[0.22, -0.01, 0.04], [0.02, 0.2, -0.01], [0.04, -0.06, 0.35]]}, {"site": "H2", "mean": 0.23, "tensor": [[0.23, -0.07, 0.08], [-0.06, 0.31, -0.13], [0.03, -0.06, 0.15]]}, {"site": "H3", "mean": 0.72, "tensor": [[0.53, -0.22, -0.25], [-0.17, 0.86, 0.26], [-0.25, 0.46, 0.76]]}, {"site": "H4", "mean": 0.25, "tensor": [[0.26, -0.01, 0.03], [0.03, 0.3, -0.02], [0.03, -0.04, 0.2]]}, {"site": "Cl", "mean": -1.16, "tensor": [[-1.36, 0.09, 0.08], [0.11, -1.13, -0.22], [0.07, -0.26, -0.98]]}], "infrared_active_frequencies_cm-1": [29, 69, 100, 120, 137, 152, 166, 185, 207, 220, 224, 244, 271, 339, 382, 398, 433, 463, 505, 580, 619, 642, 647, 704, 722, 800, 834, 838, 840, 874, 954, 975, 1014, 1074, 1089, 1124, 1162, 1175, 1242, 1297, 1378, 1418, 1433, 1441, 1473, 1479, 1511, 1588, 1728, 1801, 3176, 3266, 3311, 3428], "permittivity_that_each_adds": [0.01, 0.03, 0.0, 0.02, 0.09, 0.03, 0.03, 0.04, 0.2, 0.02, 0.09, 0.12, 0.0, 0.01, 0.0, 0.0, 0.0, 0.0, 0.0, 0.01, 0.02, 0.0, 0.0, 0.03, 0.01, 0.0, 0.0, 0.01, 0.01, 0.01, 0.0, 0.0, 0.01, 0.01, 0.03, 0.0, 0.01, 0.0, 0.01, 0.0, 0.0, 0.01, 0.0, 0.0, 0.0, 0.0, 0.0, 0.0, 0.04, 0.0, 0.0, 0.0, 0.0, 0.01], "other_optical_frequencies_cm-1": [45, 94, 109, 112, 148, 153, 165, 190, 202, 229, 235, 251, 270, 280, 341, 393, 418, 574, 583, 619, 647, 653, 708, 711, 753, 761, 803, 814, 835, 873, 961, 976, 1013, 1062, 1081, 1111, 1157, 1202, 1245, 1262, 1323, 1378, 1422, 1436, 1508, 1586, 1622, 1638, 1732, 1805, 3176, 3266, 3311, 3436], "highest_polar_longitudinal_frequency_cm-1": 3446}, "ground_state": {"method": "r²SCAN+rVV10", "program": "dft", "energy_above_hull_meV_per_atom": 230, "magnetic_order": "ferromagnetic", "kind_of_order_is_decided_in_this_method": false}, "notes_on_the_results": {"notes": ["Light that passes straight through the layers has indices of 1.637 and 2.048, which differ by 0.411.", "For a field straight across the layers the static permittivity is 4.07. Of the 0.93 that the ions add to the mean permittivity, 0.20 comes from the vibration at 207 cm⁻¹ (kinetic energy 49% Cl and 46% Ni), 0.12 from that at 244 cm⁻¹ (64% Ni and 27% Cl) and 0.09 from that at 224 cm⁻¹ (36% O, 33% Ni, 14% Cl and 12% C). The polar vibrations' mean frequency, weighted by what each adds and taken over inverse squares, is 220 cm⁻¹. That leaves out those under 100 cm⁻¹, which together add only 0.05.", "The lowest optical vibration's kinetic energy is 35% C, 22% Cl, 19% Ni, 12% N and 11% O, and the highest one's 92% H.", "The lowest vibration at Γ, at 29 cm⁻¹, is too near zero to tell whether the crystal would distort.", "Where the gap without exact exchange is narrow or closed, as it is here, HSE06's electronic permittivity can be far off.", "The structure's symmetry forbids piezoelectricity.", "For comparison, the crystal was relaxed again and calculated wholly in PBEsol, with a U of 6.2 eV on Ni, without dispersion forces. Its volume there is 7.9% larger. Its gap on the k-mesh is then 1.12 eV. That gives a mean electronic permittivity of 3.46 and a static one of 4.49, with the lowest vibration at 26 cm⁻¹. That relaxation, and any run in PBEsol with phonons or Berry phases, count in this record's times, but not in its values.", "The remaining notes are on the crystal's structure and ground state.", "The crystal's relaxation moved far from the starting structure.", "Its volume ends 6% smaller than in the measured structure from which it began. The calculation leaves out thermal and zero-point expansion.", "The magnetic order is undecided, since the lowest states are too close to rank with confidence."]}, "run_times": {"this_property": ["r²SCAN+rVV10 finite-difference Γ-point phonons with their ground state (37 atoms, 64 k-points, spin-polarised): 55 min on 16 vCPUs (Intel Xeon).", "r²SCAN+rVV10 single point with Berry-phase polarisation, 112 runs (37 atoms, 198 k-points, spin-polarised): 37 s to 3.7 min each on 16 vCPUs, summing to 4.0 h.", "HSE06 single point (37 atoms, 20 k-points, spin-polarised): 69 s on 16 vCPUs (Intel Xeon).", "HSE06 DFPT permittivity and Born charges with their ground state (37 atoms, 20 k-points, further k-points of its own for the field's response, spin-polarised): 19 min on 32 vCPUs (Intel Xeon).", "PBEsol+U single point (37 atoms, 30 k-points, spin-polarised): 12 s on 16 vCPUs (Intel Xeon).", "PBEsol+U relaxation, 3 runs (37 atoms, spin-polarised): from 18 s (30 k-points, 2 steps) to 45 s (30 k-points, 13 steps) on 16 vCPUs (Intel Xeon), summing to 95 s.", "PBEsol+U single point with band energies, 2 runs (37 atoms, 108 k-points, spin-polarised): 38 s (bands at 21 k-points) and 55 s (bands at 93 k-points) on 16 vCPUs (Intel Xeon).", "PBEsol+U DFPT Γ-point phonons, permittivity and Born charges with their ground state (37 atoms, 60 k-points, further k-points of its own for the field's response, spin-polarised): 9.3 min on 16 vCPUs (Intel Xeon).", "Together these used 92 vCPU-hours."]}}